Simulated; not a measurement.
{"formula": "CsBi3Se5", "space_group": "Pnma", "property": "the band gap in LAK, TASK, mTASK or HLE17, semilocal stand-ins for a hybrid", "method": {"name": "a meta-GGA made for gaps, starting from the crystal as relaxed in r²SCAN+rVV10", "program": "VASP 6.6.1", "settings": {"functional": "TASK"}, "run_in": "TASK", "in_general": "Each meta-GGA is self-consistent on the ground state's structure and magnetic order, without spin–orbit coupling. Against measured gaps, our mean signed errors for s–p semiconductors and for insulators over 4.5 eV were: TASK +0.1 and −0.5 eV, mTASK +0.4 and +0.5, LAK −0.2 and −2.4, HLE17 −0.3 and −1.7, and r²SCAN −0.6 and −2.5. All were low for oxides with empty d shells, and TASK averaged −0.7 in oxides and fluorides. VASP gives the levels, and our own scripts find the band edges. Any check in GPAW calls Libxc through a wrapper of our own for LAK and HLE17, and makes some of its PAW files afresh.", "caveats": ["With Tl, Pb or Bi, TASK's gaps lay 0.9 eV over the measured ones on average in our 15 tests, partly for want of spin–orbit coupling."]}, "notes": ["With Tl, Pb or Bi, TASK's gaps lay 0.9 eV over the measured ones on average in our 15 tests, partly for want of spin–orbit coupling."], "structure": {"cell": {"a": 22.584, "b": 4.148, "c": 12.421}, "sites": [["Cs", "4c", 0.2124, 0.25, 0.0108], ["Bi", "4c", 0.0252, 0.25, 0.1369], ["Bi", "4c", 0.1237, 0.25, 0.6968], ["Bi", "4c", 0.4254, 0.25, 0.9078], ["Se", "4c", 0.0623, 0.25, 0.9151], ["Se", "4c", 0.1558, 0.25, 0.4733], ["Se", "4c", 0.3004, 0.25, 0.2541], ["Se", "4c", 0.387, 0.25, 0.695], ["Se", "4c", 0.4805, 0.25, 0.1392]], "relaxed_in": "r²SCAN+rVV10", "starting_structure": "a measured one from the Crystallography Open Database"}, "values": {"band_gap_in_TASK_in_eV": 1.81, "excess_of_the_least_direct_gap_over_the_band_gap_in_TASK_in_eV": 0.11}, "notes_on_the_results": {"notes": ["Band gap in TASK, by VASP, on the structure that r²SCAN+rVV10 gave: 1.81 eV, indirect, from a point near k = (0, 0.17, 0.25) to the zone-boundary point k = (0, 0, 0.5). At their nearest, the two edges' k-points lie 0.29 Å⁻¹ apart. The least direct gap is 1.92 eV, at the zone-boundary point k = (0.5, 0, 0.5). Here k is in the reciprocal axes of the conventional cell.", "Band gap in r²SCAN+rVV10 itself, by our DFT code in the ground state: 1.25 eV, indirect, from a point near k = (0, 0.17, 0.24) to the zone-boundary point k = (0, 0, 0.5)."]}, "run_times": {"this_calculation": ["VASP, TASK ground state and band-edge search (36 atoms, 10 k-points): 78 min on 16 vCPUs (AMD EPYC)."]}}